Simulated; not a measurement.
{"formula": "NaHgPO4", "space_group": "Cmcm", "property": "Bader charges", "method": {"name": "r²SCAN, with Bader's analysis of the density", "program": "our DFT code", "known_error": "In our tests on over 100 crystals, our DFT code's and VASP's mean charges of an element differed by 0.01 e in the median, and by about 0.3 e at most, in perchlorates, where our DFT code's match a calculation with all the electrons."}, "notes": ["Sites are numbered by element in the order of the structure's list, and are given only where an element's atoms differ by 0.05 e or more.", "A Bader charge is not an oxidation state: in a salt it's usually smaller, and in an alloy it also counts how the atoms share the space.", "Our own script averages the atoms' charges, and gives any maximum of the density on a bond between two like atoms of a non-metal or metalloid to those atoms.", "The values leave out spin–orbit coupling.", "The remaining notes are on the crystal's structure and ground state.", "The gap in r²SCAN is typically 20 to 30% too narrow, by our tests."], "values": {"mean_charges_e": {"Na": 0.9, "Hg": 1.14, "P": 3.85, "O": -1.47}, "charges_of_unlike_sites_e": {"O1": -1.4, "O2": -1.54}, "mean_basin_volumes_Å3": {"Na": 8.1, "Hg": 19.2, "P": 2.8, "O": 14.7}}, "structure": {"cell": {"a": 5.858, "b": 9.394, "c": 6.464}, "sites": [["Na", "4a", 0, 0, 0], ["Hg", "4c", 0, 0.3059, 0.25], ["P", "4c", 0, 0.6391, 0.25], ["O", "8f", 0, 0.254, 0.5645], ["O", "8g", 0.2151, 0.5468, 0.25]], "relaxed_in": "r²SCAN", "starting_structure": "a calculated one from the Materials Project"}, "ground_state": {"method": "r²SCAN", "program": "our DFT code", "energy_above_hull_meV_per_atom": 0, "magnetic_order": "none"}, "run_times": {"this_property": ["Our DFT code, r²SCAN single point with Bader charges (14 atoms, 240 k-points): 18 s on 4 vCPUs (AMD EPYC)."]}}